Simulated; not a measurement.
{"material": "amorphous Al₀.₇Ta₀.₃O₁.₅₄N₀.₁₇ on Si", "family": "amorphous insulators on silicon, germanium and other cubic channels", "design": {"channel": "Si", "host": "Al", "guest": "Ta", "share": 0.3, "nitrogen": 0.1}, "what": "one periodic stack of amorphous Al₀.₇Ta₀.₃O₁.₅₄N₀.₁₇ and Si(001), with two interfaces", "formula": "Al33Ta14N9O87Si88", "method": "A stack is periodic, with two abrupt interfaces on Si(001), and has no native oxide, interlayer, hydrogen or fixed charge. The insulator has just enough extra anions to take the electrons of the faces' cut bonds. The insulator was melted and quenched between the faces by the learned potential PET-MAD, with every mass set to 25 u, under restraints that keep the channel whole, its back bonds free of anions, the anions apart and the film unpolarised. Then r²SCAN relaxed it for up to about eight steps at one k-point, with the channel's inner planes held, and lined up the two sides by the potentials at their atoms. The insulator's edges are medians over 6 cells of the glass alone, which PET-MAD quenched and r²SCAN relaxed. They are from PBE0 with 1/ε∞ of exact exchange, in one snapshot of PET-MAD's zero-point and 300 K vibrations. The channel's edges are HSE06's at r²SCAN's lattice, with the valence edge raised as spin–orbit coupling raises r²SCAN's. The code is our DFT code, but for the channel's lattice and spin–orbit shift and the glass's ε∞, which are VASP's.", "check_against_measurements": {"summary": "This method failed its check, against internal photoemission from one group on 12 channels and photoemission from seven groups on silicon. Between channels, a change in the insulator's conduction edge over the channel's valence edge was 0.68 eV off (root mean square), where 0.5 was allowed and predicting no change gives 0.70. A change of insulator was 0.69 eV off for electrons, against 0.64, and 0.87 for holes, against 0.92. Without silica, both were about twice as far off as predicting no change. Against internal photoemission, the conduction edges of insulators other than silica lay 0.5 eV too low on silicon, on average, and 0.5 eV too high on germanium. Barriers for holes were 0.7 eV too high on average, and Al₂O₃'s and HfO₂'s on silicon 0.9 to 2.3 eV too high. Nine of the alloy channels weren't compared, SiGe among them. The channel's gap, which the barrier for electrons subtracts, is unchecked, as are the density, the permittivity and the bonds.", "properties": {}}, "caveats": ["The potential feels no long-range field, and it sets where the ions near the interface end up, and so the interface's dipole. Melting eight pairs again in r²SCAN moved their mean barriers by up to 0.7 eV, and the standard errors leave that out.", "A stack has a gap if r²SCAN gives it over 0.3 eV at its one k-point. The others are averaged in, and the mean is unsound if they are the majority.", "By our own rule, a cell is partly crystallised if its cations' strongest Bragg peak is over half a perfect crystal's. Glassy ones have 0.15 to 0.4 of it, and some lie between.", "The hybrid's gaps of these glasses can miss those of real films by about 2 eV either way. Silica's is 9.9 eV against a measured 8.9 (Afanas'ev and Stesmans, 2000)."], "why_null": "On silicon, melts by this potential put the conduction edges of Al₂O₃, AlN and ZrO₂ 0.9 to 1.7 eV below those from internal photoemission, so such melts' barriers are left null where the cations are mostly Al or mostly Zr.", "against_photoemission": "This very pair wasn't compared. In the check's Al₂O₃ on Si, the insulator's conduction edge over the channel's valence edge is 1.37 eV below the median of 4 series of measurements (whose values span 0.6 eV), and the barrier for holes is 1.87 eV above the median of 6 series of measurements (whose values span 1.0 eV). Nitrogen moves the valence edge, and this design may miss by another amount.", "this_stack": {"electron_barrier_ev": null, "hole_barrier_ev": null, "r2scan_gap_at_one_k_point_ev": 0.085}, "mean_of_all_stacks": {"electron_barrier_ev": null, "hole_barrier_ev": null, "percent_with_a_gap": 60.0}, "partly_crystallised": false, "strongest_bragg_peak_of_the_cations": 0.175, "mean_atom_of_the_channel_faces": {"bonds_to_insulator_anions": 2.0, "bonds_to_insulator_cations": 0.062, "bonds_along_the_face": 0.0, "share_with_under_four_bonds": 0.0}, "largest_force_left_ev_angstrom": 0.093, "quench_ps": 13.8, "structure_from_learned_potential": {"lattice_angstrom": [[10.88, 0.0, 0.0], [0.0, 10.88, 0.0], [0.0, 0.0, 32.098]], "sites_fractional": [["Si", 0.9607, 0.9588, 0.4312], ["Si", 0.263, 0.2728, 0.4218], ["Si", 0.0238, 0.5257, 0.4213], ["Si", 0.2334, 0.7275, 0.4258], ["Si", 0.5346, 0.0135, 0.4291], ["Si", 0.7465, 0.2125, 0.4206], ["Si", 0.4733, 0.4769, 0.4268], ["Si", 0.778, 0.7508, 0.4184], ["Si", 0.1228, 0.3756, 0.3796], ["Si", 0.3816, 0.1216, 0.386], ["Si", 0.1214, 0.874, 0.3865], ["Si", 0.3737, 0.6204, 0.3824], ["Si", 0.6286, 0.3709, 0.3863], ["Si", 0.8765, 0.1003, 0.3791], ["Si", 0.6256, 0.8678, 0.3831], ["Si", 0.887, 0.623, 0.3753], ["Si", 0.9967, 0.2438, 0.3397], ["Si", 0.2496, 0.9999, 0.3427], ["Si", 0.0072, 0.7567, 0.3376], ["Si", 0.2495, 0.4999, 0.3382], ["Si", 0.5016, 0.2494, 0.3411], ["Si", 0.7436, 0.9908, 0.3374], ["Si", 0.4978, 0.7473, 0.3402], ["Si", 0.748, 0.4959, 0.3399], ["Si", 0.125, 0.125, 0.2966], ["Si", 0.375, 0.375, 0.2966], ["Si", 0.125, 0.625, 0.2966], ["Si", 0.375, 0.875, 0.2966], ["Si", 0.625, 0.125, 0.2966], ["Si", 0.875, 0.375, 0.2966], ["Si", 0.625, 0.625, 0.2966], ["Si", 0.875, 0.875, 0.2966], ["Si", 0.0, 0.0, 0.2542], ["Si", 0.25, 0.25, 0.2542], ["Si", 0.0, 0.5, 0.2542], ["Si", 0.25, 0.75, 0.2542], ["Si", 0.5, 0.0, 0.2542], ["Si", 0.75, 0.25, 0.2542], ["Si", 0.5, 0.5, 0.2542], ["Si", 0.75, 0.75, 0.2542], ["Si", 0.125, 0.375, 0.2118], ["Si", 0.375, 0.125, 0.2118], ["Si", 0.125, 0.875, 0.2118], ["Si", 0.375, 0.625, 0.2118], ["Si", 0.625, 0.375, 0.2118], ["Si", 0.875, 0.125, 0.2118], ["Si", 0.625, 0.875, 0.2118], ["Si", 0.875, 0.625, 0.2118], ["Si", 0.0, 0.25, 0.1695], ["Si", 0.25, 0.0, 0.1695], ["Si", 0.0, 0.75, 0.1695], ["Si", 0.25, 0.5, 0.1695], ["Si", 0.5, 0.25, 0.1695], ["Si", 0.75, 0.0, 0.1695], ["Si", 0.5, 0.75, 0.1695], ["Si", 0.75, 0.5, 0.1695], ["Si", 0.125, 0.125, 0.1271], ["Si", 0.375, 0.375, 0.1271], ["Si", 0.125, 0.625, 0.1271], ["Si", 0.375, 0.875, 0.1271], ["Si", 0.625, 0.125, 0.1271], ["Si", 0.875, 0.375, 0.1271], ["Si", 0.625, 0.625, 0.1271], ["Si", 0.875, 0.875, 0.1271], ["Si", 0.9975, 0.0067, 0.0827], ["Si", 0.2435, 0.2546, 0.084], ["Si", 0.9968, 0.5063, 0.0828], ["Si", 0.2419, 0.7524, 0.0846], ["Si", 0.5026, 0.0006, 0.087], ["Si", 0.7478, 0.2513, 0.0823], ["Si", 0.5005, 0.4996, 0.0842], ["Si", 0.7513, 0.7446, 0.0861], ["Si", 0.1224, 0.3849, 0.0392], ["Si", 0.3777, 0.1259, 0.0468], ["Si", 0.1202, 0.8793, 0.0403], ["Si", 0.3665, 0.6225, 0.0448], ["Si", 0.6222, 0.3773, 0.0389], ["Si", 0.872, 0.129, 0.0372], ["Si", 0.6247, 0.8691, 0.0472], ["Si", 0.8658, 0.6276, 0.0387], ["Si", 0.9719, 0.2903, 0.9968], ["Si", 0.2828, 0.981, 0.0048], ["Si", 0.9723, 0.7758, 0.9983], ["Si", 0.2806, 0.48, 0.9963], ["Si", 0.4768, 0.2599, 0.0005], ["Si", 0.7579, 0.9701, 0.002], ["Si", 0.4754, 0.7667, 0.0073], ["Si", 0.7521, 0.4899, 0.9922], ["Al", 0.966, 0.1188, 0.7329], ["O", 0.9718, 0.1811, 0.676], ["O", 0.1682, 0.6496, 0.8821], ["O", 0.9948, 0.6792, 0.6248], ["O", 0.5596, 0.5276, 0.6668], ["Al", 0.0345, 0.6606, 0.5685], ["N", 0.4669, 0.0258, 0.883], ["O", 0.8366, 0.0283, 0.7288], ["Al", 0.0915, 0.8151, 0.6261], ["N", 0.6689, 0.2498, 0.8924], ["Al", 0.728, 0.9527, 0.7003], ["O", 0.3224, 0.676, 0.7518], ["Al", 0.5672, 0.6082, 0.9266], ["O", 0.2334, 0.0743, 0.6562], ["O", 0.1631, 0.7623, 0.5772], ["O", 0.2269, 0.4788, 0.7582], ["O", 0.7816, 0.3526, 0.8329], ["O", 0.9688, 0.9998, 0.8419], ["O", 0.0006, 0.0439, 0.4705], ["O", 0.6405, 0.1192, 0.44], ["Al", 0.0125, 0.1997, 0.4752], ["Ta", 0.603, 0.0918, 0.9174], ["Al", 0.2081, 0.6054, 0.7216], ["Al", 0.8038, 0.4462, 0.7012], ["O", 0.529, 0.7608, 0.7034], ["O", 0.6245, 0.9794, 0.7409], ["O", 0.0363, 0.2785, 0.9519], ["O", 0.4881, 0.9483, 0.4713], ["O", 0.0602, 0.4999, 0.5639], ["O", 0.427, 0.148, 0.6018], ["O", 0.3263, 0.8891, 0.7261], ["O", 0.6585, 0.006, 0.9663], ["O", 0.2396, 0.8247, 0.6476], ["O", 0.9708, 0.2547, 0.8725], ["O", 0.9056, 0.2691, 0.5982], ["Ta", 0.6444, 0.6944, 0.6671], ["O", 0.3811, 0.874, 0.9907], ["O", 0.157, 0.3024, 0.7176], ["Al", 0.1266, 0.249, 0.8537], ["O", 0.375, 0.321, 0.6693], ["Ta", 0.2873, 0.1715, 0.5134], ["N", 0.464, 0.0648, 0.6795], ["O", 0.8773, 0.2266, 0.7605], ["O", 0.527, 0.641, 0.7834], ["O", 0.1294, 0.3319, 0.6278], ["O", 0.6226, 0.9465, 0.5767], ["Al", 0.0781, 0.045, 0.6669], ["O", 0.525, 0.6912, 0.9687], ["N", 0.1863, 0.2228, 0.4664], ["O", 0.3697, 0.6303, 0.6118], ["O", 0.9541, 0.52, 0.9059], ["Al", 0.9633, 0.6249, 0.6758], ["O", 0.4338, 0.896, 0.6241], ["O", 0.1618, 0.3928, 0.881], ["O", 0.4904, 0.482, 0.8986], ["O", 0.1311, 0.6209, 0.4365], ["O", 0.4794, 0.8513, 0.8046], ["Ta", 0.8072, 0.1749, 0.8618], ["O", 0.9773, 0.453, 0.7726], ["O", 0.7497, 0.6533, 0.4578], ["O", 0.542, 0.3638, 0.8149], ["N", 0.1163, 0.8123, 0.7957], ["Al", 0.652, 0.5773, 0.4944], ["O", 0.4455, 0.2359, 0.522], ["O", 0.4221, 0.8011, 0.5489], ["O", 0.7474, 0.327, 0.6691], ["Ta", 0.2915, 0.0233, 0.9037], ["O", 0.974, 0.2922, 0.5197], ["Ta", 0.4154, 0.4914, 0.6394], ["Al", 0.8439, 0.9025, 0.8643], ["Al", 0.4182, 0.9954, 0.8234], ["O", 0.2611, 0.975, 0.8385], ["O", 0.441, 0.4227, 0.7449], ["Al", 0.0176, 0.664, 0.9077], ["O", 0.6494, 0.2058, 0.5953], ["O", 0.7286, 0.4273, 0.7496], ["O", 0.8522, 0.2565, 0.4567], ["Al", 0.1103, 0.3704, 0.7689], ["Ta", 0.0567, 0.3354, 0.5745], ["O", 0.2773, 0.5181, 0.6815], ["Al", 0.5072, 0.2631, 0.5715], ["Ta", 0.1024, 0.8885, 0.8476], ["O", 0.032, 0.7132, 0.9585], ["O", 0.733, 0.4514, 0.5124], ["O", 0.2895, 0.7801, 0.4684], ["O", 0.4651, 0.4011, 0.5927], ["Ta", 0.2771, 0.5232, 0.8871], ["O", 0.6697, 0.7219, 0.5241], ["O", 0.183, 0.8884, 0.9039], ["O", 0.3746, 0.3647, 0.99], ["Al", 0.3387, 0.9363, 0.6719], ["Al", 0.8615, 0.3884, 0.4917], ["O", 0.9311, 0.7151, 0.5336], ["O", 0.2876, 0.0049, 0.5178], ["Al", 0.8487, 0.373, 0.7846], ["Al", 0.358, 0.1723, 0.6529], ["Al", 0.3223, 0.7791, 0.5967], ["O", 0.5169, 0.5401, 0.4699], ["O", 0.8579, 0.3845, 0.9854], ["Al", 0.0576, 0.3253, 0.6755], ["N", 0.0796, 0.0009, 0.7228], ["O", 0.2645, 0.0544, 0.961], ["Al", 0.5019, 0.0846, 0.736], ["Al", 0.4477, 0.7816, 0.7525], ["O", 0.6969, 0.5302, 0.9468], ["O", 0.6761, 0.5684, 0.8482], ["O", 0.1902, 0.2355, 0.5559], ["Ta", 0.5501, 0.028, 0.6214], ["O", 0.6152, 0.7166, 0.6112], ["O", 0.7125, 0.0518, 0.6538], ["N", 0.7659, 0.028, 0.8929], ["O", 0.5338, 0.7226, 0.8866], ["Al", 0.7327, 0.1133, 0.7613], ["O", 0.8662, 0.8778, 0.9842], ["O", 0.423, 0.094, 0.7818], ["O", 0.9592, 0.4782, 0.4631], ["O", 0.0132, 0.9513, 0.6307], ["O", 0.7369, 0.1076, 0.8143], ["N", 0.079, 0.704, 0.7087], ["O", 0.9604, 0.7911, 0.8773], ["Al", 0.3735, 0.8739, 0.5008], ["Al", 0.3052, 0.3848, 0.7156], ["O", 0.7348, 0.8241, 0.8336], ["Ta", 0.7846, 0.2061, 0.6332], ["O", 0.268, 0.527, 0.948], ["Al", 0.3856, 0.5457, 0.7811], ["Al", 0.0102, 0.3765, 0.9102], ["O", 0.964, 0.4544, 0.6837], ["Al", 0.5829, 0.7925, 0.5637], ["O", 0.3684, 0.3722, 0.4376], ["O", 0.2167, 0.1622, 0.8859], ["Ta", 0.1484, 0.8488, 0.7403], ["Ta", 0.5972, 0.7243, 0.8335], ["Al", 0.5806, 0.3581, 0.7611], ["O", 0.1386, 0.2525, 0.8017], ["O", 0.5135, 0.1952, 0.9566], ["O", 0.76, 0.8207, 0.6749], ["N", 0.8615, 0.8497, 0.4502], ["O", 0.3424, 0.5291, 0.8333], ["O", 0.6113, 0.2115, 0.7417], ["Al", 0.8234, 0.755, 0.4985], ["O", 0.7954, 0.5979, 0.6831], ["Ta", 0.6215, 0.4066, 0.8625]]}, "structure_after_r2scan": {"lattice_angstrom": [[10.88, 0.0, 0.0], [0.0, 10.88, 0.0], [0.0, 0.0, 32.098]], "sites_fractional": [["Si", 0.9623, 0.965, 0.4299], ["Si", 0.2673, 0.2773, 0.4214], ["Si", 0.0263, 0.5298, 0.4213], ["Si", 0.2344, 0.731, 0.4254], ["Si", 0.5349, 0.0189, 0.4287], ["Si", 0.7458, 0.2154, 0.4203], ["Si", 0.4758, 0.4803, 0.4265], ["Si", 0.78, 0.7556, 0.4174], ["Si", 0.1237, 0.3777, 0.38], ["Si", 0.3829, 0.1246, 0.3857], ["Si", 0.1226, 0.8771, 0.3865], ["Si", 0.3749, 0.6229, 0.3826], ["Si", 0.63, 0.3741, 0.3863], ["Si", 0.8758, 0.1041, 0.3786], ["Si", 0.6244, 0.8697, 0.3836], ["Si", 0.8887, 0.6257, 0.3752], ["Si", 0.998, 0.2456, 0.3396], ["Si", 0.2508, 0.0015, 0.3423], ["Si", 0.0092, 0.7587, 0.3374], ["Si", 0.2509, 0.5017, 0.3382], ["Si", 0.5034, 0.2512, 0.3409], ["Si", 0.7438, 0.9912, 0.3375], ["Si", 0.4984, 0.7486, 0.3399], ["Si", 0.7497, 0.4979, 0.3398], ["Si", 0.125, 0.125, 0.2966], ["Si", 0.375, 0.375, 0.2966], ["Si", 0.125, 0.625, 0.2966], ["Si", 0.375, 0.875, 0.2966], ["Si", 0.625, 0.125, 0.2966], ["Si", 0.875, 0.375, 0.2966], ["Si", 0.625, 0.625, 0.2966], ["Si", 0.875, 0.875, 0.2966], ["Si", 0.0, 0.0, 0.2542], ["Si", 0.25, 0.25, 0.2542], ["Si", 0.0, 0.5, 0.2542], ["Si", 0.25, 0.75, 0.2542], ["Si", 0.5, 0.0, 0.2542], ["Si", 0.75, 0.25, 0.2542], ["Si", 0.5, 0.5, 0.2542], ["Si", 0.75, 0.75, 0.2542], ["Si", 0.125, 0.375, 0.2118], ["Si", 0.375, 0.125, 0.2118], ["Si", 0.125, 0.875, 0.2118], ["Si", 0.375, 0.625, 0.2118], ["Si", 0.625, 0.375, 0.2118], ["Si", 0.875, 0.125, 0.2118], ["Si", 0.625, 0.875, 0.2118], ["Si", 0.875, 0.625, 0.2118], ["Si", 0.0, 0.25, 0.1695], ["Si", 0.25, 0.0, 0.1695], ["Si", 0.0, 0.75, 0.1695], ["Si", 0.25, 0.5, 0.1695], ["Si", 0.5, 0.25, 0.1695], ["Si", 0.75, 0.0, 0.1695], ["Si", 0.5, 0.75, 0.1695], ["Si", 0.75, 0.5, 0.1695], ["Si", 0.125, 0.125, 0.1271], ["Si", 0.375, 0.375, 0.1271], ["Si", 0.125, 0.625, 0.1271], ["Si", 0.375, 0.875, 0.1271], ["Si", 0.625, 0.125, 0.1271], ["Si", 0.875, 0.375, 0.1271], ["Si", 0.625, 0.625, 0.1271], ["Si", 0.875, 0.875, 0.1271], ["Si", 0.9973, 0.0065, 0.0828], ["Si", 0.2453, 0.2542, 0.0841], ["Si", 0.9984, 0.5057, 0.0832], ["Si", 0.2418, 0.7524, 0.0844], ["Si", 0.503, 0.9998, 0.0866], ["Si", 0.7486, 0.2512, 0.0826], ["Si", 0.4996, 0.4998, 0.0845], ["Si", 0.7507, 0.7455, 0.0859], ["Si", 0.124, 0.3841, 0.0394], ["Si", 0.3795, 0.1275, 0.0462], ["Si", 0.1199, 0.8804, 0.0399], ["Si", 0.3663, 0.6217, 0.0445], ["Si", 0.6234, 0.3786, 0.0396], ["Si", 0.8718, 0.129, 0.037], ["Si", 0.6232, 0.8678, 0.046], ["Si", 0.869, 0.6282, 0.0395], ["Si", 0.9729, 0.2905, 0.9978], ["Si", 0.282, 0.9836, 0.005], ["Si", 0.972, 0.7763, 0.9988], ["Si", 0.2816, 0.4783, 0.9967], ["Si", 0.4808, 0.2621, 0.0006], ["Si", 0.758, 0.9706, 0.0022], ["Si", 0.473, 0.7651, 0.0063], ["Si", 0.7561, 0.4915, 0.9948], ["Al", 0.9711, 0.1298, 0.7304], ["O", 0.9754, 0.1898, 0.6734], ["O", 0.166, 0.6559, 0.881], ["O", 0.9976, 0.686, 0.6228], ["O", 0.5591, 0.5355, 0.6658], ["Al", 0.0386, 0.6695, 0.5661], ["N", 0.4707, 0.0294, 0.882], ["O", 0.8438, 0.0365, 0.7266], ["Al", 0.0929, 0.8228, 0.6243], ["N", 0.672, 0.2506, 0.8897], ["Al", 0.7356, 0.9624, 0.6975], ["O", 0.3204, 0.6835, 0.7514], ["Al", 0.5738, 0.6105, 0.9265], ["O", 0.2362, 0.0853, 0.6534], ["O", 0.166, 0.7711, 0.576], ["O", 0.226, 0.4867, 0.758], ["O", 0.7858, 0.3537, 0.8304], ["O", 0.9776, 0.9994, 0.8415], ["O", 0.0029, 0.0486, 0.4697], ["O", 0.642, 0.1225, 0.4409], ["Al", 0.0153, 0.2041, 0.4732], ["Ta", 0.6073, 0.0944, 0.9166], ["Al", 0.2058, 0.6129, 0.7212], ["Al", 0.8017, 0.4543, 0.6985], ["O", 0.5331, 0.7663, 0.7035], ["O", 0.6316, 0.9896, 0.738], ["O", 0.0388, 0.2789, 0.9526], ["O", 0.4863, 0.9588, 0.4719], ["O", 0.0691, 0.5104, 0.5607], ["O", 0.4315, 0.1596, 0.5998], ["O", 0.3314, 0.8959, 0.724], ["O", 0.6628, 0.0049, 0.9645], ["O", 0.2402, 0.8374, 0.6462], ["O", 0.9735, 0.256, 0.8732], ["O", 0.9135, 0.2796, 0.5961], ["Ta", 0.6448, 0.7028, 0.6655], ["O", 0.3786, 0.8749, 0.9919], ["O", 0.1539, 0.3135, 0.7163], ["Al", 0.1272, 0.2533, 0.8529], ["O", 0.3744, 0.3296, 0.6685], ["Ta", 0.294, 0.1768, 0.5122], ["N", 0.4663, 0.075, 0.6776], ["O", 0.8792, 0.2391, 0.7562], ["O", 0.5248, 0.6422, 0.7821], ["O", 0.1315, 0.3472, 0.6258], ["O", 0.6235, 0.9537, 0.5748], ["Al", 0.0821, 0.0539, 0.6642], ["O", 0.5093, 0.694, 0.9648], ["N", 0.19, 0.2259, 0.4661], ["O", 0.3694, 0.6401, 0.6118], ["O", 0.9551, 0.5206, 0.9058], ["Al", 0.9633, 0.6334, 0.6737], ["O", 0.4365, 0.9067, 0.6229], ["O", 0.1616, 0.3964, 0.8807], ["O", 0.503, 0.4843, 0.8972], ["O", 0.132, 0.6257, 0.4374], ["O", 0.4848, 0.8539, 0.803], ["Ta", 0.8114, 0.1767, 0.8602], ["O", 0.9762, 0.4652, 0.7711], ["O", 0.7529, 0.658, 0.4572], ["O", 0.5416, 0.3653, 0.8136], ["N", 0.1195, 0.8218, 0.7922], ["Al", 0.6556, 0.5824, 0.4935], ["O", 0.4527, 0.2414, 0.52], ["O", 0.4232, 0.8078, 0.548], ["O", 0.7482, 0.3358, 0.6658], ["Ta", 0.294, 0.0273, 0.9031], ["O", 0.9791, 0.2975, 0.5183], ["Ta", 0.4149, 0.4994, 0.6382], ["Al", 0.8481, 0.9052, 0.8622], ["Al", 0.4233, 0.9972, 0.8229], ["O", 0.2677, 0.9707, 0.8384], ["O", 0.438, 0.4275, 0.7446], ["Al", 0.0152, 0.6662, 0.9076], ["O", 0.6536, 0.2121, 0.5928], ["O", 0.7269, 0.4367, 0.7473], ["O", 0.8512, 0.2599, 0.4567], ["Al", 0.1075, 0.3802, 0.7678], ["Ta", 0.0646, 0.3461, 0.5711], ["O", 0.2781, 0.5271, 0.6814], ["Al", 0.513, 0.2734, 0.569], ["Ta", 0.1067, 0.8854, 0.8468], ["O", 0.0304, 0.7168, 0.9579], ["O", 0.7361, 0.4572, 0.5131], ["O", 0.2905, 0.7855, 0.468], ["O", 0.468, 0.4086, 0.5921], ["Ta", 0.2735, 0.5282, 0.8871], ["O", 0.6728, 0.7279, 0.5233], ["O", 0.1823, 0.8947, 0.9034], ["O", 0.3778, 0.3656, 0.9886], ["Al", 0.3429, 0.9473, 0.6699], ["Al", 0.8622, 0.3924, 0.4908], ["O", 0.9326, 0.7253, 0.5328], ["O", 0.2871, 0.0106, 0.5196], ["Al", 0.8486, 0.3827, 0.7821], ["Al", 0.3613, 0.1823, 0.6503], ["Al", 0.3247, 0.7893, 0.5955], ["O", 0.52, 0.5443, 0.4695], ["O", 0.8588, 0.3841, 0.9852], ["Al", 0.058, 0.3356, 0.6729], ["N", 0.0866, 0.0129, 0.7206], ["O", 0.2678, 0.0567, 0.9603], ["Al", 0.5052, 0.0906, 0.7343], ["Al", 0.4485, 0.7853, 0.7517], ["O", 0.7006, 0.5391, 0.9502], ["O", 0.6839, 0.5684, 0.8433], ["O", 0.2006, 0.247, 0.555], ["Ta", 0.5555, 0.0392, 0.6191], ["O", 0.6142, 0.7243, 0.6097], ["O", 0.7159, 0.062, 0.6519], ["N", 0.7688, 0.0303, 0.8908], ["O", 0.5491, 0.7232, 0.8847], ["Al", 0.7373, 0.1209, 0.7586], ["O", 0.8648, 0.8767, 0.9845], ["O", 0.4273, 0.0941, 0.7805], ["O", 0.9601, 0.4834, 0.4631], ["O", 0.0132, 0.9575, 0.6299], ["O", 0.7508, 0.1083, 0.8113], ["N", 0.0787, 0.7133, 0.7069], ["O", 0.9613, 0.791, 0.8756], ["Al", 0.3718, 0.8816, 0.5], ["Al", 0.3039, 0.3926, 0.7144], ["O", 0.7426, 0.8252, 0.8304], ["Ta", 0.7914, 0.216, 0.6301], ["O", 0.266, 0.5261, 0.9475], ["Al", 0.3821, 0.5511, 0.7809], ["Al", 0.0108, 0.3771, 0.9113], ["O", 0.9628, 0.4631, 0.682], ["Al", 0.5843, 0.7996, 0.5618], ["O", 0.3703, 0.3769, 0.4386], ["O", 0.2224, 0.1661, 0.8831], ["Ta", 0.1522, 0.8584, 0.7372], ["Ta", 0.6052, 0.7253, 0.8311], ["Al", 0.5796, 0.366, 0.7598], ["O", 0.1323, 0.2615, 0.8007], ["O", 0.521, 0.1985, 0.9563], ["O", 0.7609, 0.8287, 0.6725], ["N", 0.8626, 0.8556, 0.4489], ["O", 0.3419, 0.5338, 0.8336], ["O", 0.6133, 0.2192, 0.7413], ["Al", 0.826, 0.7619, 0.4967], ["O", 0.7955, 0.6069, 0.6813], ["Ta", 0.6264, 0.409, 0.8599]]}, "definitions": "The barrier for holes is the channel's valence edge less the insulator's, and that for electrons is the insulator's conduction edge less the channel's. By our own rule, the glass's valence edge passes over one filled level for every 20 anions, which in oxides usually puts it 0.2 to 0.7 eV under the highest, and with nitrogen can put it further. Its conduction edge passes over up to as many empty levels that are spread over fewer than ten atoms.", "run_times": ["r²SCAN and HSE06 on the channel's crystal in our DFT code (8 atoms): 26 s on 16 vCPUs (Intel Xeon).", "melt, quench and vibrations of the glass with PET-MAD, 6 runs (117 atoms): 2,170 to 2,951 s each on 4 vCPUs (AMD EPYC).", "r²SCAN relaxation of the glass in our DFT code, 6 runs (117 atoms): 241 to 539 s each on 16 vCPUs (AMD EPYC, Intel Xeon).", "levels of the glass in our DFT code, once with HSE06 and twice with dielectric-dependent PBE0, 6 runs (117 atoms): 189 to 455 s each on 16 vCPUs (AMD EPYC).", "melt and quench of the insulator on the channel with PET-MAD, 10 runs (231 atoms): 441 to 1,601 s each on 16 vCPUs (AMD EPYC, Intel Xeon).", "r²SCAN relaxation of the stack in our DFT code, 10 runs (231 atoms): 153 to 360 s each on 16 vCPUs (AMD EPYC, Intel Xeon)."]}